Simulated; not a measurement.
{"material": "amorphous Hf₆₅Ti₃₅ oxide", "nominal_atomic_percent": {"Hf": 21.67, "O": 66.67, "Ti": 11.67}, "how_its_cells_were_made": "The learned potential PET-MAD-S 1.6 cooled 6 melts of about 102 atoms (starting temperature 4000 to 4400 K) at 88 to 96 K/ps, with its pressure corrected to DFT's, to 45% of their starting temperature, and then to 300 K in a few ps. VASP, in r²SCAN+rVV10 without spin, then relaxed each glass's atoms and volume at 0 K. Springs kept the hot anions from pairing. So fast a quench leaves more disorder than a real glass has, and the composition may really crystallise or unmix.", "cell": "Number 6 of 6. One cell's values scatter about the glass's.", "atoms_in_the_cell": {"Hf": 22, "O": 68, "Ti": 12}, "structure": {"method": "A learned potential's quench, last relaxed in r²SCAN+rVV10 by our DFT code.", "cubic_cell_side_angstrom": 10.738, "positions_angstrom": {"Hf": [[8.05, 1.07, 9.17], [6.11, 5.33, 3.49], [10.69, 7.4, 3.97], [5.91, 9.77, 6.54], [6.79, 3.35, 6.43], [0.48, 10.41, 9.36], [4.94, 0.86, 4.01], [9.01, 7.22, 9.49], [1.22, 5.78, 8.3], [9.88, 1.58, 1.33], [2.02, 10.12, 3.03], [6.73, 6.68, 6.57], [2.7, 1.08, 6.52], [0.47, 5.12, 0.67], [2.18, 7.81, 0.14], [7.78, 4.3, 0.9], [9.21, 9.74, 6.83], [4.27, 5.39, 1.04], [2.45, 2.64, 10.01], [9.87, 4.19, 3.56], [9.66, 9.35, 1.49], [2.41, 4.21, 5.58]], "O": [[5.87, 3.53, 0.56], [7.23, 6.67, 4.36], [6.76, 2.11, 4.81], [2.87, 8.98, 1.62], [10.29, 3.77, 7.85], [9.61, 5.84, 4.82], [0.58, 0.49, 2.14], [3.18, 1.28, 8.54], [9.0, 8.41, 3.4], [3.51, 2.53, 5.05], [10.67, 5.88, 2.55], [3.9, 4.35, 10.09], [8.02, 2.29, 0.21], [4.58, 6.88, 3.06], [1.98, 8.06, 4.43], [1.74, 7.69, 7.51], [9.36, 2.21, 3.27], [0.53, 8.69, 2.57], [9.97, 3.65, 1.42], [2.28, 6.03, 1.18], [6.71, 10.33, 4.55], [4.4, 7.36, 0.46], [7.87, 5.03, 6.87], [9.42, 3.4, 5.5], [1.36, 10.39, 7.41], [3.39, 5.93, 5.22], [8.05, 2.43, 7.73], [9.88, 0.76, 8.05], [2.01, 10.61, 5.03], [0.6, 9.17, 0.14], [3.98, 1.57, 0.19], [4.91, 6.62, 7.62], [10.55, 8.6, 5.71], [0.48, 6.74, 10.11], [7.45, 10.49, 7.66], [3.17, 1.23, 2.86], [9.01, 5.41, 10.55], [9.85, 8.98, 8.58], [7.88, 4.39, 2.94], [9.41, 0.12, 10.57], [8.64, 8.12, 0.46], [3.55, 8.81, 6.38], [7.77, 8.5, 6.1], [2.01, 3.35, 1.23], [1.31, 3.76, 3.85], [4.73, 0.57, 6.1], [5.02, 9.43, 8.36], [5.54, 8.05, 5.39], [10.02, 6.35, 7.86], [1.21, 2.4, 6.43], [5.0, 10.0, 0.48], [6.1, 0.91, 9.64], [6.01, 1.34, 2.39], [4.2, 4.19, 2.77], [5.83, 4.83, 5.41], [7.4, 7.19, 8.38], [8.59, 0.15, 2.34], [2.84, 9.32, 9.49], [6.5, 8.65, 2.39], [2.83, 4.38, 7.61], [4.21, 9.7, 3.55], [5.45, 3.69, 7.87], [2.97, 6.6, 9.21], [9.23, 0.57, 5.45], [6.3, 5.69, 1.44], [1.22, 4.27, 9.71], [0.86, 1.48, 10.27], [0.91, 5.34, 6.24]], "Ti": [[4.34, 4.97, 8.41], [4.36, 10.68, 9.68], [8.17, 1.02, 4.04], [2.73, 3.01, 2.84], [10.09, 2.32, 6.89], [7.26, 8.49, 3.98], [3.82, 7.55, 4.63], [1.59, 8.99, 6.17], [9.71, 5.1, 6.55], [4.78, 8.67, 1.74], [3.59, 8.07, 8.12], [5.8, 1.77, 0.64]]}}, "density": {"method": "The volume that VASP's r²SCAN+rVV10 gave after the learned potential's quench.", "known_error": "It was 4% from the measured density (root mean square) in 45 oxide glasses and dense films.", "g_per_cm3": 7.5}, "thermal_conductivity": {"method": "Calculated by the harmonic theory of Allen and Feldman, in r²SCAN+rVV10 without spin, by our plane-wave PAW DFT code. That relaxed the cell's atoms again at its volume, to 0.003 eV/Å, and found its force constants by perturbation theory, at 500 eV and Γ. They were interpolated to 4×4×4 wavevectors, with the long-ranged forces of the Born charges. A mode's diffusivity sums its couplings to the others by the heat flux, and we gave that sum's delta function a Gaussian's standard deviation of 1.1 meV, which is four spacings of the lower half of the modes. The modes have Bose–Einstein statistics, and the structure is frozen at every temperature. Anharmonicity, the long free paths of sound waves, any electrons' heat and a film's interfaces are left out.", "known_error": "It usually reads low, and it failed its check on films. For about 55 bulk oxide glasses at room temperature, it gave a median 0.8 of the measured value, and 0.65 to 1.1 for eight in ten. About a quarter of those were measured as diffusivities, which we multiplied by our own heat capacities. For 19 oxide and nitride films the median was 0.8 too, but that range was 0.5 to 1.6, and it predicted the changes between one laboratory's films no better than assuming none. In–Zn and In–Ga–Zn oxides read 0.45 to 0.75, and no oxide of Hf or Zr could be checked. Other temperatures are nearly unchecked, and the cold values can be much lower still, as Si₃N₄'s was at 100 K.", "at_300_k_w_per_m_k": 0.859, "along_x_y_and_z_at_300_k_w_per_m_k": [0.814, 0.868, 0.894], "by_temperature_w_per_m_k": {"100 K": 0.397, "150 K": 0.561, "200 K": 0.69, "250 K": 0.787, "300 K": 0.859, "400 K": 0.95, "500 K": 1.0, "600 K": 1.03}}, "dielectric_response": {"method": "Perturbation theory in r²SCAN+rVV10 by our DFT code, on a shifted 2×2×2 mesh, with the ions' part from the harmonic modes at Γ. One soft mode can dominate that part in a cell.", "known_error": "These weren't themselves checked against measurements. In 356 oxide cells both constants were a median 2% above those of a method in VASP, whose static constant erred by about 25% against measured oxides. That one was 1.6 to 1.8 times too high for five of nine films with much La or Zr, and only 0.4 to 0.6 of the four highest measured constants, those of Nb₂O₅, SrTa₂O₆, LaLuO₃ and a bismuth borate.", "electronic_dielectric_constant": 4.71, "static_dielectric_constant": 23.1, "mean_born_charges_e": {"Hf": 5.24, "O": -2.55, "Ti": 4.87}}, "run_times": ["r²SCAN+rVV10 relaxation, perturbation theory with a field and Allen–Feldman sums in our DFT code (102 atoms): 900 s on 16 vCPUs (AMD EPYC)."]}